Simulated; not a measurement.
{"formula": "Ni5PtAl2", "space_group": "Pbam", "property": "electric field gradients and quadrupole couplings", "method": {"name": "r²SCAN", "program": "our DFT code", "known_error": "These runs use our DFT code's usual PAW data, as the ground state did."}, "notes": ["The gradients are for atoms at rest. Vzz is the tensor's principal value of largest size. A coupling is the size of eQVzz/h, for the isotope's tabulated quadrupole moment Q (Stone, IAEA, INDC(NDS)-0833, 2021). A site's number counts its element's sites in the structure's order.", "Spin–orbit coupling is left out, which can move the gradients at and beside Pt. In our tests it moved some heavy elements' by next to nothing, and Bi's in Bi₂Se₃ by over half.", "We haven't compared a gradient at Pt with measurement, so the known error doesn't cover it.", "The gradients are those of the magnetic state, whose order, uneven filling of the orbitals or slight distortion can give a site a gradient or an asymmetry that the structure's symmetry forbids. Where it makes a site's atoms differ, the largest is given. An NQR line leaves out the hyperfine field of that order, which would split it.", "The remaining notes are on the crystal's structure and ground state.", "r²SCAN can give a metal moments that are too large, or that the real one lacks, and can choose the wrong order."], "caution": "Some of these results are doubtful; see the notes after them.", "values": {"sites": {"Ni1": {"Vzz_1e21_V_per_m2": -1.57, "asymmetry": 0.56, "isotope": "61Ni", "quadrupole_coupling_size_MHz": 6.16, "highest_NQR_line_MHz": 3.24}, "Ni2": {"Vzz_1e21_V_per_m2": -1.04, "asymmetry": 0.71, "isotope": "61Ni", "quadrupole_coupling_size_MHz": 4.07, "highest_NQR_line_MHz": 2.2}, "Ni3": {"Vzz_1e21_V_per_m2": 1.11, "asymmetry": 0.7, "isotope": "61Ni", "quadrupole_coupling_size_MHz": 4.36, "highest_NQR_line_MHz": 2.35}, "Pt": {"Vzz_1e21_V_per_m2": -18.5, "asymmetry": 0.42, "Vzz_axis": "at 40° to its shortest bond (to Ni)"}, "Al": {"Vzz_1e21_V_per_m2": 0.39, "asymmetry": 0.55, "isotope": "27Al", "quadrupole_coupling_size_MHz": 1.37, "highest_NQR_line_MHz": 0.389}}}, "structure": {"cell": {"a": 5.123, "b": 10.228, "c": 3.562}, "sites": [["Ni", "2a", 0, 0, 0], ["Ni", "4g", 0.0073, 0.2469, 0], ["Ni", "4h", 0.2371, 0.8695, 0.5], ["Pt", "2c", 0, 0.5, 0], ["Al", "4h", 0.2477, 0.1277, 0.5]], "relaxed_in": "r²SCAN", "starting_structure": "a calculated one from the Alexandria database"}, "ground_state": {"method": "r²SCAN", "program": "our DFT code", "energy_above_hull_meV_per_atom": 8, "magnetic_order": "ferromagnetic"}, "notes_on_the_results": {"notes": ["By Löwdin's projections in our DFT code, Pt's d orbitals hold 9.04 electrons, and dxy + dx²−y² − (dxz + dyz)/2 − dz² is −0.01, with z along the axis of Vzz. These counts move charge from anions to cations, so they compare only between sites with like neighbours, and to about 0.03 electron. A positive imbalance makes Vzz more positive, but uneven p orbitals, which aren't counted, often outweigh it.", "The gradient at Pt is what is left of large parts that cancel.", "The gradient at Ni1, Ni2 and Ni3 is less sure than the known error says. In our repeats of gradients over 0.3 × 10²¹ V/m² that passed our other checks, our DFT code's and VASP's sizes differed by over a quarter at 17 of 48 sites of Ni, against 4% of the sites of most other elements.", "At Ni1, Ni2, Ni3 and Al, a coarser mesh of k-points may change the gradient by up to a quarter, or by 0.04 × 10²¹ V/m² where it is small."]}, "run_times": {"this_property": ["Our DFT code, r²SCAN single point with electric field gradients (16 atoms, 1,000 k-points, spin-polarised): 51 s on 16 vCPUs (AMD EPYC).", "Our DFT code, r²SCAN single point with electric field gradients on a coarser k-mesh as a check (16 atoms, 480 k-points, spin-polarised): 2.0 min on 16 vCPUs (Intel Xeon).", "Our DFT code, r²SCAN single point (16 atoms, 512 k-points, spin-polarised): 75 s on 16 vCPUs (AMD EPYC).", "Together these used 66 vCPU-minutes."]}}